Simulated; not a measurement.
{"formula": "Y3Fe5O12", "space_group": "Ia-3d", "property": "an insulator's onset of absorption, refractive index and limiting solar efficiency", "method": {"name": "an absorption spectrum, starting from the crystal as relaxed in r²SCAN+U (U = 2.5 eV on Fe)", "program": "dft", "settings": {"gap": "own", "wavelength": 589, "thickness": 500}, "run_in": "r²SCAN+U", "by_quantity": ["optical gap: r²SCAN+U with independent particles and r²SCAN+U's gap, where absorption reaches 1 per μm; by direct transitions alone, 0.65 eV above the indirect gap", "birefringence: r²SCAN+U with independent particles and r²SCAN+U's gap, at 589 nm; in size", "birefringence: r²SCAN+U with independent particles and r²SCAN+U's gap, at long wavelengths; in size", "electronic permittivity: r²SCAN+U with independent particles and r²SCAN+U's gap", "refractive index: r²SCAN+U with independent particles and r²SCAN+U's gap, at 589 nm", "refractive index: r²SCAN+U with independent particles and r²SCAN+U's gap, at long wavelengths"], "in_general": "Direct transitions are summed as independent particles, usually on r²SCAN's bands, and all are moved by one shift, to the chosen method's least direct gap. Excitons, local fields, phonons and spin–orbit coupling are left out. Abbe numbers are typically a quarter too high, and absorption near the edge is often only half the measured. The DFT code gives the shifted dielectric function and the gap's transitions, from few k-points, since it interpolates by k·p theory. Our own scripts work out the absorption, indices, Kane energy and a film's limiting efficiency under NREL's ASTM G173 spectrum.", "caveats": ["Iron's U was chosen here to suit measured enthalpies, one measured voltage and the measured band gap of Fe₂O₃."]}, "notes": ["In a magnet one shift for all transitions is crude, and those within an ion's own shell, which colour many such crystals, are missing."], "values": {"photon_energy_at_which_absorption_reaches_1_per_μm_in_eV": "2.89 (by direct transitions alone, 0.65 eV above the indirect gap)", "height_of_the_onset_of_absorption_above_the_band_gap_in_eV": 0.65, "Kane_energy_of_the_transition_across_the_least_direct_gap_in_eV": 0.01, "spread_of_the_onset_of_absorption_between_polarisations_in_eV": 0, "absorption_coefficient_at_589_nm_in_per_μm": 0, "limiting_solar_efficiency_of_a_film_500_nm_thick_in_%": 4.5, "refractive_index_at_589_nm": 2.34, "refractive_index_at_589_nm_if_that_lies_below_the_direct_gap": 2.34, "long-wave_refractive_index_by_independent_particles": 2.2, "electronic_permittivity_by_independent_particles": 4.85, "birefringence_at_589_nm": 0, "birefringence_at_589_nm_if_that_lies_below_the_direct_gap": 0, "long-wave_birefringence_by_independent_particles": 0, "Abbe_number": null}, "structure": {"cell": {"a": 12.394}, "sites": [["Y", "24c", 0.125, 0, 0.25], ["Fe", "16a", 0, 0, 0], ["Fe", "24d", 0.375, 0, 0.25], ["O", "96h", 0.0268, 0.0568, 0.6507]], "relaxed_in": "r²SCAN+U (U = 2.5 eV on Fe)", "starting_structure": "a measured one from the Crystallography Open Database"}, "notes_on_the_results": {"notes": ["Optical spectrum by independent particles, in the DFT code with r²SCAN+U, without excitons, local fields, phonons or spin–orbit coupling. The least direct gap is the same as in r²SCAN+U, 2.35 eV. The band gap in r²SCAN+U is 2.24 eV, and without phonons nothing is absorbed between the two.", "The transition across r²SCAN+U's least direct gap, at Γ, is forbidden or nearly so: its Kane energy 2|p|²/m is under 0.01 eV. The first one at that point whose mean Kane energy is 1 eV or more lies 0.54 eV higher.", "Averaged over polarisations, absorption reaches 1 per μm (10⁴ cm⁻¹) at 2.89 eV, which is 0.65 eV above the band gap of 2.24 eV, and 10 per μm at 3.17 eV. At 589 nm (2.10 eV) there is none. Direct absorption that is under 1 per μm, but can still matter in a thick piece, begins at the least direct gap of 2.35 eV.", "Up to 9 eV, the mean ε₂ has peaks of 4.6 at 4.4 eV and 4.1 at 5.4 eV.", "With the ions held, the mean permittivity is 4.85 in the static limit, for a long-wave index of 2.20. At 589 nm the refractive index is 2.34. The index rises by 0.1390 from 656 to 486 nm, for an Abbe number of 9.6, which doesn't count, since the crystal absorbs at or near those wavelengths.", "Sunlight (AM1.5G) offers 9.9 mA/cm² above the band gap of 2.24 eV, of which a film 500 nm thick on a mirror, with no reflection at its front, absorbs 2.6 by direct transitions. With only the radiative loss of a perfect absorber with that gap, the film's efficiency would be 4.5%."]}, "run_times": {"this_calculation": ["r²SCAN+U single point with independent-particle optics (80 atoms, 4×4×4 k-mesh, 374 empty bands, spin-polarised): 27 min on 32 vCPUs (AMD EPYC).", "r²SCAN+U single point with independent-particle optics (80 atoms, 4×4×4 k-mesh, 1 k-point for the optics, 268 empty bands, spin-polarised): 3.8 min on 16 vCPUs (Intel Xeon).", "Together these used 15 vCPU-hours."]}}